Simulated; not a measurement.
{"formula": "KPaS2", "space_group": "R-3m", "property": "relaxed structure and formation energy", "method": {"name": "r²SCAN+rVV10", "program": "dft", "known_error": "On compounds of Pa to Cm in our tests, with or without rVV10, it missed over 50 measured formation enthalpies by 0.07 to 0.08 eV per atom and 147 volumes by 2.2% on average. Its competing phases and elements may have used any of our builds. Put on one zero, their energies agreed within 0.13 meV per atom in nine of ten, but about one magnetic run in fifty ended in another state."}, "notes": ["A learned potential took the relaxation's first steps, and DFT finished it. No distortion of lower symmetry was looked for, except any that an order of spins or orbitals brings, so the crystal may be unstable against one.", "The hull is built from a list of measured and predicted phases of these elements, in the same method. Most of those were relaxed by a learned potential and then loosely by DFT, which in a few left the potential's cell as it was.", "In our tests the cohesive energies of Th to Cm missed by up to 1 eV per atom.", "The states at the Fermi level are averaged over about 0.1 eV.", "The formation energy is relative to bcc K, tetragonal Pa and orthorhombic S₈.", "Our list of phases has no other structure of this formula, so none was compared.", "Few compounds of Pa have been made, so a missing competing phase is likelier than usual.", "A partly filled 5f shell has several states in r²SCAN, and a calculation can end in one that is up to 0.1 eV per atom above the lowest, with another gap and another ranking of the magnetic orders.", "The moments on protactinium are the spins alone, without the orbital moment, which opposes the spin and is usually as large or larger. The real moments on protactinium, and their order, may be quite different, or they may vanish.", "Protactinium has no stable isotope, so this crystal is radioactive.", "r²SCAN puts the filled 5f levels of protactinium too high and the empty ones too low, which can close a gap.", "r²SCAN+rVV10 can give a metal moments that are too large, or that the real one lacks, and can choose the wrong order."], "caution": "Some of these results are doubtful; see the notes after them.", "structure": {"cell": {"a": 3.984, "c": 22.414}, "sites": [["K", "3a", 0, 0, 0], ["Pa", "3b", 0, 0, 0.5], ["S", "6c", 0, 0, 0.2378]], "relaxed_in": "r²SCAN+rVV10", "before_relaxation": {"source": "a calculated one from the Open Quantum Materials Database", "space_group": "R-3m", "cell": {"a": 3.987, "c": 22.593}, "sites": [["K", "3a", 0, 0, 0], ["Pa", "3b", 0, 0, 0.5], ["S", "6c", 0, 0, 0.2364]]}}, "values": {"formation_energy_eV_per_atom": -1.73, "energy_above_hull_meV_per_atom": 70, "cohesive_energy_eV_per_atom": 5.21, "band_gap_eV": 0.0, "states_at_fermi_level_per_eV_per_atom": 0.52, "unenhanced_sommerfeld_coefficient_mJ_per_K2_per_mol_of_atoms": 1.23, "density_g_per_cm3": 5.4, "volume_Å3_per_atom": 25.67, "magnetic_order": "antiferromagnetic", "kind_of_order_is_decided_in_this_method": true, "net_moment_μB_per_formula_unit": 0.0, "dimensions_of_bonding": 3, "is_polar": false, "nearest_neighbours_Å": {"Pa–S": 2.8, "K–S": 3.14}, "neighbours": {"K": "6 S at 3.14 Å [KS₆ octahedron, angles 79 to 101°]", "Pa": "6 S at 2.80 Å [PaS₆ octahedron]", "S": "3 Pa at 2.80 Å and 3 K at 3.14 Å"}, "shortest_distances_of_other_pairs_Å": {"K–K": 3.98, "Pa–Pa": 3.98}, "lowest_mixture_of_other_formulas": [{"formula": "K2PaS3", "space_group": "C2/m", "share_of_atoms": 0.5, "formation_energy_eV_per_atom": -1.804, "structure_is_from": "Alexandria"}, {"formula": "KPa2S3", "space_group": "P6_3/mmc", "share_of_atoms": 0.5, "formation_energy_eV_per_atom": -1.797, "structure_is_by_analogy": true}], "energy_above_that_mixture_meV_per_atom": 70}, "notes_on_the_results": {"notes": ["Through its 6 S, Pa shares edges with 6 Pa. That count leaves out K.", "The starting structure's symmetry leaves electrons in a partly filled degenerate level, so strains that split it were tried too, and led to this state.", "Spin–orbit coupling, which the search of orders leaves out, splits an f shell's levels by itself, so the real crystal may gain nothing by distorting.", "A distortion to a lower symmetry strains the crystal by up to 1.1%, which is averaged out in the structure that is given.", "Its bands and formation energy have no values with spin–orbit coupling, since the further runs for that didn't find the crystal's magnetic state again. Those runs have no gap, with the coupling or without it."]}, "run_times": {"relaxation_and_ground_state": ["The learned potential PET-MAD, first guess at the structure, which DFT may not use (4 atoms): 7 s on 4 vCPUs (AMD EPYC).", "r²SCAN+rVV10 single point, 6 runs (4 atoms): from 3 s (392 k-points, light settings) to 8 s (336 k-points, spin-polarised, light settings) on 4 vCPUs (AMD EPYC), summing to 37 s.", "r²SCAN+rVV10 single point, 11 runs (spin-polarised): from 5 s (8 atoms, 196 k-points, light settings) to 24 s (16 atoms, 256 k-points, light settings) on 16 vCPUs, summing to 1.9 min.", "r²SCAN+rVV10 relaxation, 2 runs (4 atoms, spin-polarised): 27 s (400 k-points, 6 steps) and 85 s (2,646 k-points, 5 steps) on 16 vCPUs.", "r²SCAN+rVV10 single point, 8 runs (spin-polarised, light settings): from 8 s (4 atoms, 196 k-points) to 21 s (4 atoms, 1,024 k-points) on 4 vCPUs (AMD EPYC), summing to 92 s.", "r²SCAN+rVV10 single point, 2 runs (spin-polarised): 44 s (16 atoms, 100 k-points, light settings) and 89 s (8 atoms, 1,323 k-points) on 16 vCPUs (Intel Xeon).", "r²SCAN+rVV10 relaxation, 2 runs (4 atoms, spin-polarised): 22 s (2,268 k-points, 4 steps) and 54 s (400 k-points, 6 steps) on 16 vCPUs.", "r²SCAN+rVV10 single point with band energies (8 atoms, 507 k-points, bands at 341 k-points, spin-polarised): 18 s on 16 vCPUs (AMD EPYC).", "r²SCAN+rVV10 single point with density of states (8 atoms, 98 k-points, 784-point k-mesh for the density of states, spin-polarised): 12 s on 16 vCPUs (AMD EPYC).", "r²SCAN+rVV10+SOC single point with density of states (8 atoms, 98 k-points, 784-point k-mesh for the density of states): 56 s on 16 vCPUs (Intel Xeon).", "Together these used 2.5 vCPU-hours."]}}